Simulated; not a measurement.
{"formula": "Tl3Ca2USe6", "space_group": "C2/m", "property": "electric field gradients and quadrupole couplings", "method": {"name": "r²SCAN+rVV10", "program": "dft", "known_error": "In our tests on 74 crystals, none a known magnet or with a U, 83 quadrupole couplings lay typically 10% from the measured ones, but small ones can be far off, and in four salts with nearly degenerate d orbitals Fe's Mössbauer splittings were mostly 1.6 to 3 times too large."}, "notes": ["The gradients are for atoms at rest. Vzz is the tensor's principal value of largest size. A coupling is the size of eQVzz/h, for the isotope's tabulated quadrupole moment Q (Stone, IAEA, INDC(NDS)-0833, 2021). A site's number counts its element's sites in the structure's order.", "Spin–orbit coupling is left out, which can move the gradients at and beside Tl and U. In our tests it moved some heavy elements' by next to nothing, and Bi's in Bi₂Se₃ by over half.", "We haven't compared a gradient at Tl1 and Tl2 with measurement, so the known error doesn't cover it.", "The gradients are those of the magnetic state, whose order, uneven filling of the orbitals or slight distortion can give a site a gradient or an asymmetry that the structure's symmetry forbids. Where it makes a site's atoms differ, the largest is given. An NQR line leaves out the hyperfine field of that order, which would split it.", "The remaining notes are on the crystal's structure and ground state.", "A partly filled 5f shell has several states in r²SCAN, and a calculation can end in one that is up to 0.1 eV per atom above the lowest, with another gap and another ranking of the magnetic orders.", "The ground state's moments on uranium are the spins alone, without the orbital moments that spin–orbit coupling brings. The real moments on uranium, and their order, may be quite different, or they may vanish.", "r²SCAN puts the filled 5f levels of uranium too high and the empty ones too low, so the real gap may be much wider than r²SCAN's.", "r²SCAN+rVV10 can choose the wrong magnetic order, or give one to a crystal that really has none."], "caution": "Some of these results are doubtful; see the notes after them.", "values": {"sites": {"Tl1": {"Vzz_1e21_V_per_m2": 8.18, "asymmetry": 0.94}, "Tl2": {"Vzz_1e21_V_per_m2": -6.12, "asymmetry": 0.21}, "Ca": {"Vzz_1e21_V_per_m2": 0.62, "asymmetry": 0.53, "Vzz_axis": "at 64° to its shortest bond (to Se)", "isotope": "43Ca", "quadrupole_coupling_size_MHz": 0.612, "highest_NQR_line_MHz": 0.127}, "U": {"Vzz_1e21_V_per_m2": null}, "Se1": {"Vzz_1e21_V_per_m2": 3.98, "asymmetry": 0.25}, "Se2": {"Vzz_1e21_V_per_m2": 3.63, "asymmetry": 0.41}}}, "structure": {"cell": {"a": 7.263, "b": 12.533, "c": 7.982, "beta": 107.42}, "sites": [["Tl", "2a", 0, 0, 0], ["Tl", "4g", 0, 0.3295, 0], ["Ca", "4h", 0, 0.1659, 0.5], ["U", "2d", 0, 0.5, 0.5], ["Se", "4i", 0.2587, 0, 0.7132], ["Se", "8j", 0.2251, 0.3437, 0.7057]], "relaxed_in": "r²SCAN+rVV10", "starting_structure": "a calculated one from the Alexandria database"}, "ground_state": {"method": "r²SCAN+rVV10", "program": "dft", "energy_above_hull_meV_per_atom": 0, "magnetic_order": "antiferromagnetic"}, "notes_on_the_results": {"notes": ["In 10²¹ V/m², Vzz comes out as +3.68 (asymmetry 0.33) at U. That isn't given as a value, since the f shell may be partly filled, and this calculation can't be relied on for which of its orbitals are filled.", "Where the asymmetry is near 1, Vzz's sign and axis say little."]}, "run_times": {"this_property": ["r²SCAN+rVV10 single point with electric field gradients (24 atoms, 72 k-points, spin-polarised): 1.9 min on 16 vCPUs (AMD EPYC)."]}}